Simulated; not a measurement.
{"formula": "CsCdNpSe3", "space_group": "Cmcm", "property": "effective masses", "method": {"name": "r²SCAN+rVV10 without spin–orbit coupling or phonons, as the bare bands' conductivity masses, averaged over each edge's carriers at 300 K", "program": "The DFT code and BoltzTraP2 26.3.1", "known_error": "We have no test on magnets or on f bands, whose masses depend strongly on the functional."}, "notes": ["A carrier's mass is the harmonic mean over directions.", "The distance to the next band is the least at one k-point, among the states within 0.1 eV of the edge.", "A density-of-states mass is that of one band with both spins which would hold as many carriers.", "The moments are held in their order, which a real crystal may have lost at 300 K. Another order, even of nearly the same energy, can halve or double a heavy mass.", "In reality an actinide's 5f bands are much changed by spin–orbit coupling and by correlation, which are left out, so the figures for any edge that is made of them are only a rough guide.", "The remaining notes are on the crystal's structure and ground state.", "A partly filled 5f shell has several states in r²SCAN, and a calculation can end in one that is up to 0.1 eV per atom above the lowest, with another gap and another ranking of the magnetic orders.", "The ground state's moments on neptunium are the spins alone, without the orbital moments that spin–orbit coupling brings. The real moments on neptunium, and their order, may be quite different, or they may vanish.", "r²SCAN puts the filled 5f levels of neptunium too high and the empty ones too low, so the real gap may be much wider than r²SCAN's.", "With spin–orbit coupling a gap in r²SCAN+rVV10 is usually too narrow, so it needn't be nearer the real one than the gap without.", "r²SCAN+rVV10 can choose the wrong magnetic order, or give one to a crystal that really has none."], "caution": "Some of these results are doubtful; see the notes after them.", "structure": {"cell": {"a": 4.356, "b": 15.743, "c": 11.317}, "sites": [["Cs", "4c", 0, 0.2575, 0.25], ["Cd", "4c", 0, 0.5417, 0.25], ["Np", "4a", 0, 0, 0], ["Se", "4c", 0, 0.9397, 0.25], ["Se", "8f", 0, 0.3769, 0.55]], "relaxed_in": "r²SCAN+rVV10", "starting_structure": "a calculated one from the Alexandria database"}, "values": {"electron_mass_mₑ": 1.9, "electron_masses_by_direction_mₑ": {"along c": 1.4, "along a": 1.5, "along b": 4.1}, "electron_density_of_states_mass_mₑ": 1.0, "effective_density_of_conduction_states_at_300_K_per_cm3": 2.5e+19, "conduction_bottom_at": "Γ", "distance_to_the_next_conduction_band_of_its_spin_eV": 0.09, "distance_to_the_conduction_bottom_of_the_other_spin_eV": 0.04, "hole_mass_mₑ": 1.1, "hole_masses_by_direction_mₑ": {"along a": 0.36, "along b": 23, "along c": 24}, "hole_density_of_states_mass_mₑ": 2.8, "effective_density_of_valence_states_at_300_K_per_cm3": 1.2e+20, "valence_top_at": "Γ", "distance_to_the_next_valence_band_of_its_spin_eV": 0.0, "distance_to_the_valence_top_of_the_other_spin_eV": 1.63}, "ground_state": {"method": "r²SCAN+rVV10", "program": "dft", "energy_above_hull_meV_per_atom": 0, "magnetic_order": "ferromagnetic", "kind_of_order_is_decided_in_this_method": false}, "notes_on_the_results": {"notes": ["The gap of these bands, 1.08 eV, is well under HSE06's, 1.98, so their edges may be other states than the real ones, or have other shapes.", "The remaining notes are on the crystal's structure and ground state.", "The magnetic order is undecided, since the lowest states are too close to rank with confidence."]}, "run_times": {"this_property": ["r²SCAN+rVV10 single point with band energies, 6 runs (12 atoms, 120 k-points, spin-polarised): from 40 s (bands at 34 k-points) to 4.0 min (bands at 320 k-points) on 16 vCPUs, summing to 15 min.", "BoltzTraP2, band interpolation and Boltzmann transport (12 atoms, 11 bands, 704 irreducible k-points): 21 s on 4 vCPUs (AMD EPYC).", "Together these used 3.9 vCPU-hours."]}}